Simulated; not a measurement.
{"material": "amorphous SiO₂/largely crystalline HfO₂ with an oxide layer of 50% Sc and 50% W", "family": "dipole layers between amorphous silica and largely crystalline hafnia", "design": {"dopant": "W", "codopant": "Sc", "share": 50}, "added_cations_1e14_per_cm2": {"Sc": 3.63, "W": 3.63}, "method": "Learned potentials made this structure. NEP89 quenched the two films, and PET-MAD relaxed them, and then, with every mass set to 25 u, melted the middle of the stack at 5000 K, held it at 3200 K for 4.5 ps, cooled it to 1400 K in 9 ps and then to 100 K, and relaxed it. r²SCAN at 500 eV (PAW, Γ point, dipole correction) then relaxed it for up to 12 steps, towards 0.12 eV/Å. Atoms tagged 0 stayed where the potentials put them, and those tagged 2 moved as one body. The undoped stacks' and crystalline oxides' values were calculated beforehand in the DFT code, with the same PAW files. A threshold shift is the vacuum step of a blank, which is the same stack with a layer of HfO₂, less this stack's.", "check_against_measurements": "This method missed its check: for six elements, differences between mean shifts were 0.32 V off, where 0.25 was allowed and predicting no change gives 0.44. That supports a large change's direction, and not its size. The other quantities are unchecked. Measured with Sc alone, in other stacks: −0.05 V for a whole film of its oxide, with fixed charge taken out (Adachi et al., ECS Transactions 11(4), 157, 2007). No measured shift was compared for W.", "limits": "There is no silicon channel, gate metal or fixed charge, and the layer was put at the interface by hand. The potentials have no explicit long-range electrostatics. PET-MAD's energies favour large dipoles more than r²SCAN's do, so it probably exaggerates differences between layers. The slab's free faces can set its gap. The melt's height is fixed by an assumed volume for each oxide, which the added thickness mostly repeats.", "note": "This is one small glass. Its step scatters from glass to glass by 0.6 to 1.2 V, depending on the layer, so only the mean of many is a prediction. A state's shares are as the DFT code divides it among the atoms, and another division would give other shares.", "zero_of_the_shifts": "The blank only adds HfO₂ to HfO₂, which should shift nothing, yet its vacuum step lies 0.26 ± 0.05 V from that of the stack with no layer, for an unknown cause. So the zero of these shifts is unsure by about that much, and those from the blank were mostly more negative than the measured ones. This layer's mean shift is negative from the blank and positive from the stack with no layer, so the calculation doesn't show which way it moves a threshold.", "threshold_shift_of_all_cells_V": {"mean": -0.121, "standard_error": 0.074, "cells": 128, "mean_from_the_stack_with_no_layer": 0.144}, "r2SCAN": {"vacuum_step_hafnia_less_silica_eV": -3.034, "slab_gap_eV": 1.969, "highest_filled_state_shares": {"Si": 0.04, "O": 0.94, "Hf": 0.0, "Sc": 0.02, "W": 0.0}, "lowest_empty_state_shares": {"Si": 0.0, "O": 0.4, "Hf": 0.06, "Sc": 0.01, "W": 0.54}, "threshold_shift_V": 1.561, "largest_force_left_eV_per_angstrom": 0.825, "dopants": {"Sc": {"effective_coordination_number": 4.16, "oxygen_bond_angstrom": 2.015, "share_of_its_oxygens_on_Si": 0.56, "share_of_its_oxygens_on_Hf": 0.31}, "W": {"effective_coordination_number": 4.75, "oxygen_bond_angstrom": 1.85, "share_of_its_oxygens_on_Si": 0.1, "share_of_its_oxygens_on_Hf": 0.8}}, "Si_O_Si_bridges": 42, "oxygens_on_one_Si": 12, "O_O_bonds": 0}, "structure_from_the_learned_potentials": {"cell_angstrom": [10.5, 10.5, 30.0], "elements": "Si Si O O O O O Si O O Si O O O Si O O O Si O O Si Si O O O O Si O O O O Si O Si O Si O Si O O O O O Si O Si Si Si O O Si Si O O O O O O Si O O O O O Si O Si Si O Si O O O O Hf O Hf Hf Hf O O O O O O Hf Hf Hf O O O Hf Hf Hf O O O O O Hf O O O O Hf Hf O O Hf O Hf O O O Hf Hf O O O Hf Hf O O Hf O Hf Hf O Hf O Hf O O O O O O O O O O O O Sc O W O O O Sc O Sc O O O W Sc O W O O O W O O O O O O", "tags": "00011101010000001100100100011011000111101101111110000000010110110001011022212212211211211212211211212222111122221212121212111122212211111111222211111111111111111111111111", "positions_angstrom": [[7.484, 8.54, 6.292], [7.099, 0.85, 6.28], [1.597, 6.34, 5.949], [7.006, 2.26, 11.353], [7.969, 4.614, 11.992], [8.47, 9.966, 11.688], [4.735, 9.194, 8.958], [5.936, 7.689, 14.204], [6.748, 2.186, 5.414], [0.445, 0.561, 11.046], [2.865, 2.581, 6.417], [6.34, 3.605, 7.524], [8.898, 7.745, 6.338], [1.711, 3.65, 5.98], [1.023, 4.974, 6.591], [5.766, 0.5, 7.18], [3.708, 4.687, 15.052], [7.99, 7.028, 10.944], [5.43, 6.338, 6.055], [4.28, 2.982, 5.776], [8.181, 2.952, 13.718], [6.027, 9.98, 8.43], [9.657, 0.68, 8.11], [9.7, 2.736, 11.426], [5.428, 6.012, 7.67], [2.886, 7.628, 7.906], [1.308, 4.886, 8.193], [3.534, 5.613, 13.723], [1.422, 5.919, 10.586], [9.919, 5.189, 6.399], [6.53, 0.397, 9.655], [3.618, 6.919, 11.354], [6.574, 5.019, 8.307], [10.076, 2.051, 8.905], [5.82, 3.424, 5.983], [1.784, 2.67, 10.327], [4.676, 10.08, 13.131], [1.138, 4.204, 14.833], [3.005, 5.512, 10.979], [6.456, 7.503, 5.626], [4.561, 2.175, 10.1], [9.561, 5.084, 9.94], [7.07, 8.876, 7.84], [4.821, 6.57, 13.826], [8.116, 5.488, 10.602], [6.768, 4.878, 9.879], [8.25, 2.945, 12.116], [5.804, 1.344, 10.751], [9.861, 9.86, 10.848], [3.097, 2.569, 8.016], [2.08, 8.963, 5.82], [1.762, 10.338, 6.65], [2.645, 7.499, 6.302], [8.332, 1.097, 7.3], [2.472, 10.2, 8.094], [7.482, 9.965, 5.48], [10.321, 6.966, 8.35], [2.362, 8.942, 10.185], [4.007, 6.961, 5.612], [0.428, 5.741, 9.305], [5.092, 0.496, 11.892], [2.395, 1.121, 5.896], [9.523, 9.984, 9.231], [3.56, 4.518, 9.84], [0.201, 0.15, 6.98], [9.241, 6.435, 7.228], [7.943, 5.784, 7.92], [0.281, 2.042, 10.41], [3.154, 8.936, 8.828], [10.455, 8.503, 11.612], [3.232, 2.938, 9.577], [5.884, 4.93, 5.328], [5.59, 4.152, 22.656], [5.592, 7.652, 22.649], [8.118, 0.659, 22.85], [7.851, 9.41, 19.298], [8.115, 7.657, 22.847], [4.334, 0.652, 24.233], [2.516, 9.785, 18.976], [9.583, 4.154, 24.245], [2.864, 7.649, 22.84], [5.222, 6.257, 17.225], [1.467, 5.585, 20.945], [0.343, 0.665, 22.652], [4.113, 8.998, 20.232], [8.803, 7.656, 19.763], [4.335, 4.15, 24.239], [7.021, 2.288, 18.502], [10.241, 7.693, 17.293], [5.624, 2.404, 24.613], [6.659, 9.339, 21.048], [0.339, 4.152, 22.662], [9.584, 7.655, 24.234], [5.163, 0.331, 20.485], [10.401, 0.944, 20.632], [3.184, 2.398, 24.668], [3.026, 4.855, 17.518], [0.831, 7.285, 18.992], [0.375, 9.407, 24.596], [1.479, 2.536, 21.037], [1.752, 9.403, 23.129], [0.341, 7.651, 22.652], [2.868, 0.655, 22.843], [3.185, 9.4, 24.654], [6.457, 1.523, 16.778], [4.59, 1.107, 16.277], [2.522, 6.088, 19.002], [0.108, 2.142, 16.586], [8.434, 5.91, 24.667], [9.587, 0.656, 24.237], [5.594, 0.662, 22.654], [1.748, 2.402, 23.142], [9.646, 5.667, 13.843], [5.623, 9.403, 24.601], [0.922, 0.826, 18.959], [7.0, 5.905, 23.138], [10.186, 0.451, 17.442], [8.115, 4.156, 22.859], [5.907, 8.948, 13.184], [3.185, 5.905, 24.665], [5.32, 7.439, 20.637], [7.002, 9.407, 23.137], [9.524, 2.795, 20.622], [3.536, 0.88, 19.568], [5.1, 8.428, 17.53], [6.373, 1.925, 20.313], [4.332, 7.65, 24.228], [1.747, 5.9, 23.141], [8.436, 9.406, 24.665], [1.535, 3.531, 16.672], [0.374, 5.907, 24.613], [7.0, 2.406, 23.144], [8.89, 9.24, 17.465], [6.317, 4.507, 15.514], [1.455, 9.503, 20.855], [3.271, 7.775, 18.166], [6.908, 6.036, 20.879], [9.469, 5.321, 20.258], [9.352, 9.792, 20.67], [3.849, 10.039, 17.236], [8.436, 2.405, 24.672], [5.623, 5.904, 24.605], [0.376, 2.402, 24.616], [2.864, 4.151, 22.856], [2.155, 8.227, 11.889], [4.016, 6.066, 20.25], [4.866, 4.675, 16.592], [8.604, 6.386, 17.641], [8.683, 0.995, 18.774], [4.732, 0.51, 14.467], [7.758, 4.853, 14.09], [0.048, 7.705, 15.296], [8.445, 8.172, 12.406], [2.133, 6.557, 13.877], [0.975, 4.049, 18.824], [0.988, 9.402, 17.397], [0.436, 4.012, 20.532], [0.011, 8.036, 20.689], [5.721, 8.303, 15.693], [8.024, 5.901, 19.317], [6.479, 7.632, 18.916], [0.58, 5.725, 16.673], [7.606, 4.224, 18.738], [0.593, 5.974, 14.805], [3.207, 4.695, 12.43], [3.086, 2.376, 16.394], [5.265, 3.459, 17.841], [6.07, 10.177, 18.661], [7.385, 7.001, 13.94], [3.256, 9.368, 13.028]]}, "structure_after_r2SCAN": {"cell_angstrom": [10.5, 10.5, 30.0], "elements": "Si Si O O O O O Si O O Si O O O Si O O O Si O O Si Si O O O O Si O O O O Si O Si O Si O Si O O O O O Si O Si Si Si O O Si Si O O O O O O Si O O O O O Si O Si Si O Si O O O O Hf O Hf Hf Hf O O O O O O Hf Hf Hf O O O Hf Hf Hf O O O O O Hf O O O O Hf Hf O O Hf O Hf O O O Hf Hf O O O Hf Hf O O Hf O Hf Hf O Hf O Hf O O O O O O O O O O O O Sc O W O O O Sc O Sc O O O W Sc O W O O O W O O O O O O", "tags": "00011101010000001100100100011011000111101101111110000000010110110001011022212212211211211212211211212222111122221212121212111122212211111111222211111111111111111111111111", "positions_angstrom": [[7.484, 8.54, 6.292], [7.099, 0.85, 6.28], [1.597, 6.34, 5.949], [7.025, 2.238, 11.349], [8.017, 4.588, 11.97], [8.481, 9.952, 11.696], [4.735, 9.194, 8.958], [5.932, 7.621, 14.15], [6.748, 2.186, 5.414], [0.446, 0.536, 11.043], [2.865, 2.581, 6.417], [6.34, 3.605, 7.524], [8.898, 7.745, 6.338], [1.711, 3.65, 5.98], [1.023, 4.974, 6.591], [5.766, 0.5, 7.18], [3.49, 4.837, 15.277], [7.994, 7.0, 10.88], [5.43, 6.338, 6.055], [4.28, 2.982, 5.776], [8.194, 2.909, 13.684], [6.027, 9.98, 8.43], [9.657, 0.68, 8.11], [9.738, 2.717, 11.423], [5.428, 6.012, 7.67], [2.886, 7.628, 7.906], [1.308, 4.886, 8.193], [3.459, 5.603, 13.825], [1.43, 5.907, 10.605], [9.919, 5.189, 6.399], [6.556, 0.385, 9.651], [3.614, 6.87, 11.448], [6.574, 5.019, 8.307], [10.076, 2.051, 8.905], [5.82, 3.424, 5.983], [1.806, 2.63, 10.329], [4.695, 10.022, 13.074], [1.083, 4.138, 14.782], [2.998, 5.468, 11.058], [6.456, 7.503, 5.626], [4.582, 2.159, 10.081], [9.585, 5.056, 9.932], [7.07, 8.876, 7.84], [4.752, 6.541, 13.948], [8.132, 5.458, 10.566], [6.779, 4.836, 9.875], [8.282, 2.914, 12.084], [5.82, 1.333, 10.731], [9.862, 9.84, 10.836], [3.097, 2.569, 8.016], [2.08, 8.963, 5.82], [1.762, 10.338, 6.65], [2.645, 7.499, 6.302], [8.332, 1.097, 7.3], [2.472, 10.2, 8.094], [7.482, 9.965, 5.48], [10.321, 6.966, 8.35], [2.376, 8.919, 10.193], [4.007, 6.961, 5.612], [0.441, 5.74, 9.304], [5.094, 0.472, 11.862], [2.395, 1.121, 5.896], [9.51, 9.983, 9.229], [3.56, 4.488, 9.912], [0.201, 0.15, 6.98], [9.241, 6.435, 7.228], [7.943, 5.784, 7.92], [0.301, 2.015, 10.397], [3.154, 8.936, 8.828], [10.438, 8.468, 11.587], [3.246, 2.921, 9.578], [5.884, 4.93, 5.328], [5.954, 4.056, 22.724], [5.956, 7.557, 22.718], [8.481, 0.563, 22.919], [8.202, 9.41, 19.309], [8.478, 7.561, 22.916], [4.697, 0.556, 24.302], [2.916, 9.8, 19.071], [9.947, 4.059, 24.314], [3.227, 7.554, 22.909], [5.314, 6.204, 17.168], [1.934, 5.389, 20.982], [0.707, 0.57, 22.72], [4.515, 9.025, 20.248], [9.077, 7.603, 19.808], [4.699, 4.055, 24.307], [7.32, 2.104, 18.627], [10.567, 7.63, 17.427], [5.987, 2.309, 24.682], [7.019, 9.282, 21.119], [0.703, 4.057, 22.731], [9.947, 7.56, 24.302], [5.538, 0.378, 20.603], [10.772, 0.838, 20.699], [3.548, 2.302, 24.736], [3.288, 4.686, 17.798], [1.15, 7.164, 19.141], [0.739, 9.311, 24.665], [1.901, 2.431, 21.086], [2.116, 9.307, 23.197], [0.705, 7.556, 22.72], [3.231, 0.56, 22.911], [3.548, 9.305, 24.723], [6.765, 1.513, 16.772], [4.957, 1.04, 16.218], [2.903, 6.082, 19.141], [0.882, 1.959, 16.542], [8.798, 5.815, 24.735], [9.951, 0.561, 24.305], [5.958, 0.567, 22.722], [2.111, 2.307, 23.21], [9.577, 5.644, 14.034], [5.987, 9.308, 24.669], [1.304, 0.753, 19.035], [7.363, 5.809, 23.207], [10.645, 0.418, 17.464], [8.479, 4.06, 22.928], [5.882, 8.854, 13.098], [3.549, 5.81, 24.733], [5.755, 7.491, 20.657], [7.366, 9.311, 23.206], [9.914, 2.681, 20.782], [3.895, 0.913, 19.707], [5.315, 8.277, 17.494], [6.782, 1.975, 20.559], [4.696, 7.554, 24.297], [2.111, 5.804, 23.21], [8.8, 9.31, 24.734], [1.952, 3.636, 16.532], [0.738, 5.812, 24.681], [7.363, 2.311, 23.212], [9.261, 9.204, 17.546], [6.193, 4.364, 15.366], [1.782, 9.428, 20.94], [3.513, 7.778, 18.232], [7.257, 5.992, 20.883], [9.907, 5.311, 20.525], [9.668, 9.736, 20.712], [4.246, 10.058, 17.36], [8.799, 2.309, 24.741], [5.987, 5.808, 24.674], [0.739, 2.306, 24.684], [3.228, 4.056, 22.924], [2.133, 8.196, 11.882], [4.42, 6.141, 20.336], [5.016, 4.511, 16.7], [9.001, 6.22, 17.793], [9.115, 1.002, 18.781], [4.881, 0.417, 14.43], [7.71, 4.789, 14.037], [0.115, 7.637, 15.432], [8.406, 8.143, 12.347], [2.049, 6.549, 13.815], [1.113, 3.868, 18.835], [1.35, 9.312, 17.492], [0.839, 3.862, 20.574], [0.286, 7.968, 20.758], [5.874, 8.293, 15.634], [8.502, 5.706, 19.478], [6.741, 7.798, 18.851], [0.939, 5.664, 16.694], [8.114, 4.028, 18.956], [0.608, 5.915, 14.843], [3.194, 4.654, 12.533], [3.807, 2.648, 16.422], [5.803, 3.597, 18.0], [6.538, 10.529, 18.839], [7.334, 6.892, 13.829], [3.251, 9.357, 13.034]]}, "run_times": ["melt and quench of 2 cells with the learned potential PET-MAD, 64 runs (170 atoms): 4,254 to 5,451 s each on 4 vCPUs (AMD EPYC).", "r²SCAN relaxation, 128 runs (170 atoms): 150 to 1,060 s each on 16 vCPUs (AMD EPYC, Intel Xeon).", "HSE06 single point, 4 runs (170 atoms): 448 to 1,343 s each on 16 vCPUs (AMD EPYC, Intel Xeon)."]}